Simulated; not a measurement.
{"formula": "SrSiAs2", "space_group": "C2/c", "property": "effective masses", "method": {"name": "r²SCAN+rVV10 without spin–orbit coupling or phonons, as the bare bands' conductivity masses, averaged over each edge's carriers at 300 K", "program": "The DFT code and BoltzTraP2 26.3.1", "known_error": "In our tests against HSE06 with spin–orbit coupling, r²SCAN's mean masses were 8% off for the electrons of 12 semiconductors and 13% off for the holes of nine, which were mostly too light."}, "notes": ["A carrier's mass is the harmonic mean over directions.", "The distance to the next band is the least at one k-point, among the states within 0.1 eV of the edge.", "Coordinates of k are in the reciprocal axes of the conventional cell."], "caution": "The crystal's structure or ground state is in some doubt; see the notes after the results.", "structure": {"cell": {"a": 10.697, "b": 10.66, "c": 14.386, "beta": 100.5}, "sites": [["Sr", "8f", 0.0217, 0.174, 0.3927], ["Sr", "8f", 0.2064, 0.4505, 0.1181], ["Si", "8f", 0.1028, 0.1885, 0.659], ["Si", "8f", 0.1445, 0.4375, 0.8379], ["As", "4e", 0, 0.4192, 0.25], ["As", "4e", 0, 0.9435, 0.25], ["As", "8f", 0.0307, 0.3303, 0.9394], ["As", "8f", 0.1937, 0.049, 0.562], ["As", "8f", 0.2388, 0.1927, 0.2475]], "relaxed_in": "r²SCAN+rVV10", "starting_structure": "a calculated one from the Alexandria database"}, "values": {"electron_mass_mₑ": 0.42, "electron_masses_by_direction_mₑ": {"along a": 0.31, "along b": 0.34, "normal to the ab plane": 0.99}, "electron_density_of_states_mass_mₑ": 0.45, "effective_density_of_conduction_states_at_300_K_per_cm3": 7.5e+18, "conduction_bottom_at": "Γ", "distance_to_the_next_conduction_band_eV": 0.18, "hole_mass_mₑ": 1.9, "hole_masses_by_direction_mₑ": {"at 2° from the normal to the bc plane": 1.3, "along b": 1.7, "at 2° from c": 3.9}, "hole_density_of_states_mass_mₑ": 3.9, "effective_density_of_valence_states_at_300_K_per_cm3": 1.9e+20, "valence_top_at": "near k = (0.19, 0.17, −0.11)", "distance_to_the_next_valence_band_eV": 0.0}, "ground_state": {"method": "r²SCAN+rVV10", "program": "dft", "energy_above_hull_meV_per_atom": 17, "magnetic_order": "none"}, "notes_on_the_results": {"notes": ["The remaining notes are on the crystal's structure and ground state.", "At its size, the gap in r²SCAN+rVV10 is typically 20 to 40% too narrow, by our tests, and can be under half the real one."]}, "run_times": {"this_property": ["r²SCAN+rVV10 single point with band energies, 7 runs (32 atoms, 16 k-points): from 18 s (bands at 1 k-point) to 2.6 min (bands at 164 k-points) on 16 vCPUs, summing to 11 min.", "BoltzTraP2, band interpolation and Boltzmann transport (32 atoms, 10 bands, 670 irreducible k-points): 12 s on 4 vCPUs (AMD EPYC).", "Together these used 3.0 vCPU-hours."]}}